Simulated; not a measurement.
{"property": "XPS core-level shifts at a defect", "host": "Hf₀.₅Zr₀.₅O₂ in hafnia's polar orthorhombic form, with Hf and Zr in alternate (001) planes", "formula": "HfZrO4", "space_group": "Pc", "defect": "F on a site of O next to a vacancy of Hf", "symbol": "F_O–v_Hf(-3)", "charge": -3, "series": ["Core-level shifts of F in Hf₀.₅Zr₀.₅O₂ in hafnia's polar orthorhombic form, with Hf and Zr in alternate (001) planes", "Core-level shifts of the host's atoms around a guest on a site of O next to a vacancy of Hf in Hf₀.₅Zr₀.₅O₂ in hafnia's polar orthorhombic form, with Hf and Zr in alternate (001) planes"], "method": "Every value is calculated by DFT, and not measured, in the plane-wave PAW program VASP 6.6.1. The cell has 144 sites, on a lattice from r²SCAN in our DFT code, with one mean-value k-point, a cutoff of 410 eV and the PAW files F, Hf_sv_GW, O and Zr_sv. The start is the lowest state of this charge in an earlier search of many sites, shapes and spins, in r²SCAN and HSE06. Its relaxation is in the meta-GGA r²SCAN, as a closed shell. That state's bonds, charges and core levels are used to choose at most three atoms, within 5.5 Å of the defect. On that structure, r²SCAN, the screened hybrid HSE06 and the GGA PBEsol give each one's binding energy as the difference of two total energies (ΔSCF), without and with a whole core hole. Its electron leaves the cell, the valence electrons relax, and the atoms and the other core electrons are held. The hole has no spin, and there is no spin–orbit coupling. Such an energy holds a constant of the PAW file, so only its shift is given, from a reference in the same supercell. Our own code aligns each cell with the perfect one by its far atoms' core levels, and takes out the potential of a charged defect's images, as Kumagai and Oba's point charges (Phys. Rev. B 89, 195205) in the crystal's calculated static permittivity. Bader charges are from critic2, with the smooth valence density summed in the whole density's basins, so they can differ from all-electron ones. The warm-ups start from neutral atoms' density, which in a charged cell draws a harmless warning from VASP's mixer (BRMIX).", "definitions": "A positive shift is to a higher binding energy. It's that between two peaks of one sample, with one Fermi level, in the limit of few defects. A defect that moves the Fermi level also moves all the peaks together, which isn't counted. A charged defect's own potential is counted, with no screening by free carriers or by a nearby defect of the other sign. The initial-state part is from the Kohn–Sham core level in the ground state, and the screening part is the rest, which is negative where the electrons screen the hole better than at the reference. The final state is the one that an SCF with a closed shell reached, and there are no satellites, widths or intensities. Few atoms lie beside a dilute defect, so a shift doesn't show that its peak could be seen. A small v is a vacancy.", "lab_check": "This method missed its lab check, whose mark was a mean miss of 25%. On 36 shifts of a host's atom with one or two known bonds changed, r²SCAN's mean miss was 0.63 eV, or 56% of the measured shifts' mean size (59% in HSE06 and 52% in PBEsol). Of the 34 that were measured at 0.3 eV or more, it gave 33 the right sign and 1 almost no shift, but it gave the smaller shift of Si–H in silicon the wrong sign. All are lines of O, C, Si, Ge or As, so no metal's line was checked, and none was measured at a lone defect in a bulk crystal. They are of the same bond at a surface, at an interface or in a film, where its strain, screening and charge differ. Our shift was too large in 13 of the 14 where our defect was charged (mostly O–H), and too small in 15 of the 22 where it was neutral. On 6 shifts between two forms of a guest, mostly in heavily doped or implanted samples, r²SCAN's mean miss was 2.55 eV (89%), with every sign right. Most of that miss is from two shifts in SiO₂ between forms of opposite charge, which it made about 2.5 times too large.", "known_error": "In our tests in r²SCAN, a cell about twice as large moved 35 shifts at 16 charged defects by a mean 0.02 eV (1.5% of their mean size) and at most 0.08, and 12 shifts at 6 neutral ones by a mean 0.04 eV (6%) and at most 0.15, at a deep defect in silicon. A cutoff of 600 eV with harder PAW files for the light elements moved 20 shifts by a mean 0.01 eV (0.7%). Like atoms' core levels in the perfect cells differ by up to 0.04 eV, and mostly by under 0.01, so a shift of under 0.1 eV means little. Searching 61 defects again, with three times the random moves, found a lower state at 7 of their 183 stable charges (4%).", "notes": ["In our tests on a few gas molecules, this PAW file for Hf, with its frozen core, made Hf 4f shifts from the HfO₂ molecule's line about 0.3 eV (19%) larger than all-electron ΔSCF's in PySCF."], "lines": [{"line": "F 1s", "atom": "F1", "which": "the defect's own F", "neighbours_in_r²SCAN": "1 Hf at 2.14 Å, 1 Zr at 2.16 Å and 3 O at 2.46 to 2.76 Å", "Bader_charge_in_r²SCAN_e": -0.78, "against": "the line of F_O(+1) in the same crystal", "shift_eV": {"r²SCAN": -1.82, "HSE06": -1.83, "PBEsol": -1.73}, "agreement_between_methods": "The three methods agree on the sign. They span 0.10 eV, or 6% of their mean size.", "parts_in_r²SCAN_eV": {"initial_state": -1.77, "screening": -0.05}, "alignment_and_images_included_in_r²SCAN_eV": -0.74, "reference_sites_in_r²SCAN": [{"neighbours": "2 Hf at 2.14 to 2.28 Å, 1 Zr at 2.32 Å and 5 O at 2.49 to 2.73 Å", "Bader_charge_e": -0.81}]}, {"line": "Hf 4f", "atom": "Hf2", "which": "the Hf whose bonds the defect changes most, or one of several such, which is on or near a site of its own, 2.1 Å from the nearest part of the defect", "neighbours_in_r²SCAN": "6 O at 2.03 to 2.22 Å and 1 F at 2.14 Å", "Bader_charge_in_r²SCAN_e": 2.66, "against": "the line of Hf in the perfect crystal", "shift_eV": {"r²SCAN": -0.15, "HSE06": -0.14, "PBEsol": -0.16}, "agreement_between_methods": "The three methods agree on the sign. They span 0.02 eV, or 13% of their mean size.", "parts_in_r²SCAN_eV": {"initial_state": -0.17, "screening": 0.02}, "alignment_and_images_included_in_r²SCAN_eV": -0.59, "reference_sites_in_r²SCAN": [{"neighbours": "7 O at 2.04 to 2.25 Å", "Bader_charge_e": 2.66}]}, {"line": "O 1s", "atom": "O7", "which": "the O whose bonds the defect changes most, or one of several such, which is on or near a site of its own, 2.4 Å from the nearest part of the defect", "neighbours_in_r²SCAN": "2 Zr at 2.04 to 2.16 Å and 1 Hf at 2.06 Å", "Bader_charge_in_r²SCAN_e": -1.29, "against": "the line of O on the same kind of site in the perfect crystal", "shift_eV": {"r²SCAN": -1.16, "HSE06": -1.23, "PBEsol": -1.13}, "shift_from_the_mean_line_of_all_its_sites_eV": {"r²SCAN": -0.94, "HSE06": -0.98, "PBEsol": -0.9}, "agreement_between_methods": "The three methods agree on the sign. They span 0.10 eV, or 9% of their mean size.", "parts_in_r²SCAN_eV": {"initial_state": -1.12, "screening": -0.04}, "alignment_and_images_included_in_r²SCAN_eV": -0.59, "reference_sites_in_r²SCAN": [{"share": 0.25, "neighbours": "2 Hf at 2.12 to 2.24 Å and 2 Zr at 2.15 to 2.26 Å", "Bader_charge_e": -1.34, "shift_from_the_mean_eV": 0.21}, {"is_this_atom's": true, "share": 0.25, "neighbours": "2 Hf at 2.13 to 2.25 Å and 2 Zr at 2.13 to 2.26 Å", "Bader_charge_e": -1.34, "shift_from_the_mean_eV": 0.23}, {"share": 0.25, "neighbours": "2 Hf at 2.04 to 2.13 Å and 1 Zr at 2.17 Å", "Bader_charge_e": -1.32, "shift_from_the_mean_eV": -0.22}, {"share": 0.25, "neighbours": "2 Zr at 2.04 to 2.16 Å and 1 Hf at 2.13 Å", "Bader_charge_e": -1.32, "shift_from_the_mean_eV": -0.22}]}], "structure_in_r²SCAN": {"shape": "One F lies on a 3-fold site of O, with 1 Hf at 2.14 Å, 1 Zr at 2.16 Å and 3 O at 2.46 to 2.76 Å. A 7-fold site of Hf is empty, 2.11 Å from the F. The site of O that holds F is of kind 3 of 4, which has 2 Hf at 2.04 to 2.13 Å and 1 Zr at 2.17 Å in the perfect crystal.", "largest_force_eV_per_Å": 0.03, "triplet_above_the_closed_shell_at_this_structure_and_k_point_eV": 4.51, "nearest_and_most_shifted_atoms": {"columns": "atom, x, y and z (Å from the defect's middle), Bader charge (e), and initial-state shift (eV; F 1s, Hf 4f, O 1s and Zr 3d) from its own site in the perfect crystal, or for one of the defect's own atoms from its reference", "rows": ["F1 -0.459 0.877 -0.366 -0.78 -1.77", "Hf2 -2.213 1.847 0.383 +2.66 -0.17", "Zr3 0.162 1.827 -2.209 +2.67 -0.21", "O4 -1.070 -1.908 1.667 -1.25 -1.10", "O5 2.251 0.252 -0.496 -1.24 -0.99", "O6 1.774 -2.361 1.725 -1.27 -1.02", "O7 1.703 -2.441 -1.003 -1.29 -1.12", "O8 -1.142 3.177 -0.896 -1.35 -0.36", "O9 -1.259 -2.010 -1.020 -1.26 -0.91", "O10 0.958 0.067 2.633 -1.24 -0.94", "O11 -3.047 0.143 -0.332 -1.33 -0.31", "O12 -1.649 0.853 -2.856 -1.33 -0.39", "O13 1.468 2.844 -0.896 -1.34 -0.37", "O14 -1.684 0.872 2.192 -1.32 -0.39", "O15 0.970 0.149 -2.968 -1.32 -0.41", "O16 -0.951 3.204 1.608 -1.35 -0.40", "Zr17 2.695 -0.902 2.886 +2.64 -0.72", "Zr18 0.109 1.778 2.935 +2.63 -0.72"]}, "references": {"F_O(+1)": "One F lies on a 3-fold site of O, with 2 Hf at 2.14 to 2.28 Å, 1 Zr at 2.32 Å and 5 O at 2.49 to 2.73 Å. The site of O that holds F is of kind 3 of 4, which has 2 Hf at 2.04 to 2.13 Å and 1 Zr at 2.17 Å in the perfect crystal."}, "primitive_cell_Å": ["0.0000 5.0511 0.0000", "-0.0077 0.0000 5.0781", "5.2654 0.0000 -0.0080"], "supercell_matrix": [[-2, 1, -1], [1, -2, -1], [-1, -2, 1]], "nearest_image_Å": 12.5}, "run_times": ["r²SCAN relaxation in VASP, with core levels and a triplet's single point, 2 runs (143 to 144 atoms): 876 to 1,330 s each on 16 vCPUs (AMD EPYC).", "r²SCAN relaxation of the perfect cell in VASP, with core levels (144 atoms): 748 s on 16 vCPUs (AMD EPYC).", "r²SCAN single point in VASP, and its Bader charges in critic2, 3 runs (143 to 144 atoms): 203 to 247 s each on 16 vCPUs (AMD EPYC, Intel Xeon).", "r²SCAN single points without a core hole and with each, in VASP, from a semilocal warm-up, 4 runs (143 to 144 atoms): 438 to 1,071 s each on 16 vCPUs (AMD EPYC, Intel Xeon).", "HSE06 single point without a core hole, in VASP, from a semilocal warm-up, 3 runs (143 to 144 atoms): 890 to 1,276 s each on 16 vCPUs (AMD EPYC, Intel Xeon).", "HSE06 single point with a core hole, in VASP, from a semilocal warm-up, 9 runs (143 to 144 atoms): 953 to 1,705 s each on 16 vCPUs (AMD EPYC, Intel Xeon).", "PBEsol single points without a core hole and with each, in VASP, from a semilocal warm-up, 4 runs (143 to 144 atoms): 162 to 552 s each on 16 vCPUs (AMD EPYC, Intel Xeon).", "PBEsol single point without a core hole, in VASP, from a semilocal warm-up (144 atoms): 122 s on 16 vCPUs (AMD EPYC)."]}